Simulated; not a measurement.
{"title": "Surface group's replacement, on hydroxylated bixbyite In₂O₃(111), with 3.4 bridging OH per nm²: MeSO₃H replaces a surface OH with O₃SMe, releasing H₂O", "sort": "surface group's replacement", "process": "Steps of this sort occur in a surface's treatment before or during atomic layer deposition. These molecules and this surface are one of many combinations that were calculated for comparison, and need not be a working process.", "equation": "OH* + MeSO₃H → O₃SMe* + H₂O", "notation": "A star marks what is bound to the surface.", "surface": "hydroxylated bixbyite In₂O₃(111), with 3.4 bridging OH per nm²", "molecules": ["MeSO₃H, methanesulfonic acid", "H₂O, water"], "series": [{"series": "on several surfaces: MeSO₃H replaces a surface OH with O₃SMe, releasing H₂O", "what_changes": "the surface", "here": "hydroxylated bixbyite In₂O₃(111), with 3.4 bridging OH per nm²"}, {"series": "on hydroxylated bixbyite In₂O₃(111), with 3.4 bridging OH per nm²: HY replaces a surface OH with Y, releasing H₂O", "what_changes": "the molecule HY", "here": "MeSO₃H"}], "method": {"slab": "The slab was cut from the bulk crystal, with 3 trilayers, of which the lowest is held. Water was split on it, at places that were sought with the learned potential PET-MAD and ranked in r²SCAN+rVV10. Its back has the same ending, which is held too. The cell has r²SCAN+rVV10's own lattice constants. For this record DFT relaxed all but the 49 held atoms of the slab's 138 (In₄₈H₁₂O₇₈), in a periodic cell of 14.32 by 14.32 Å at 120° (1.78 nm²) that is 30 Å high.", "dft": "Plane-wave PAW DFT in our DFT code, with a cutoff of 540 eV (around which the plane waves fade out), the Γ point alone, Gaussian smearing of 0.01 eV and a dipole correction. Each gas is one molecule in a box, at the same cutoff. Structures were converged on r²SCAN+rVV10's own forces, to 0.03 eV/Å unless a doubt says otherwise, by our optimiser, in which a learned potential only chooses the next point. Each energy is then a single point with a search for lower electronic states, magnetic ones included. The values in HSE06-D3(BJ), rev-vdW-DF2, RPBE and ωB97M-V are such single points on r²SCAN+rVV10's structures, and not those methods' own minima or saddles. RPBE has no dispersion term, so can put a state that dispersion binds, as it does a large adsorbed molecule, far too high.", "search": "Paths were searched with the potential PET-MAD (PET-MAD-S 1.6, learned from r²SCAN without spin), with D3(BJ) added. From 4 choices of reacting atoms it relaxed 224 poses with the bonds half made, tried to climb from 32 of them to saddles, and drove the bonds from 20 other starts, and found 17 paths, repeats included. The choices were of these sorts: in place of an OH bonded to two In, with the molecule's hydrogen going straight to the OH; in place of an OH bonded to two In, with the acid's other oxygen binding. A second learned potential made 162 further searches for saddles and relaxed 200 poses of the adsorbed gas. 6 of the lowest paths were then tried in DFT. The record gives one that runs downhill from the gas if there is one, and otherwise the lowest, preferring those without side reactions. Each saddle has a negative curvature in DFT, and was followed down on both sides. A lower path, or another reaction altogether, may exist. Any barrier between the gas and the path's start wasn't searched for in DFT.", "zero_point_terms": "They are harmonic, from the vibrations of 17 atoms at and around the reacting bonds, with all the others held. Each is for r²SCAN+rVV10's own states, and needn't suit a method whose value is between others. None is given for a value whose free molecule isn't wholly among those atoms.", "warnings": "The optimiser's points go through the program's interface for dynamics, which can warn of a trajectory's energy whenever the search jumps to an unrelated structure. A real change of electronic state at a given structure shows against its single point, and is then listed as a doubt."}, "known_errors": ["This sort of step hasn't been checked against measurements. Where 17 of our saddles' energies from the gas were set against experiments, mostly for small molecules on silicon and metals, r²SCAN+rVV10 was off by 0.38 eV on average (70% of their mean size), and too low in 16. On the same structures the error was 0.30 eV (55%) in rev-vdW-DF2, 0.28 eV (51%) in RPBE.", "In 97 random steps of this kind, searched with one potential, a second search with twice the tries found a path more than 0.1 eV lower, or one with no barrier, in 16, where barriers averaged 0.9 eV. Three slower ones hadn't ended, and neither search can find a mechanism that wasn't among its routes.", "On our structures, mostly of non-metals, VASP's single points repeated 133 of r²SCAN+rVV10's barriers to 0.008 eV on average (1% of their mean size), and 159 reaction energies to 0.012 eV (1%). A finer k-mesh moved such values by under 0.01 eV on average (under 1%), and by 0.17 eV at most.", "Energies are electronic ones, extrapolated to no smearing, with no zero-point, thermal or entropy terms and no spin–orbit coupling. They hold for this slab and coverage, and the slab's size wasn't varied for this case."], "doubts": ["Some of these results are doubtful; see the notes after them."], "reacting_bonds": {"site_and_mechanism": "in place of an OH bonded to two In, with the molecule's hydrogen going straight to the OH", "bonds_to_form": ["H147–O130", "In109–O143"], "bonds_to_break": ["O143–H147"], "bonds_free_to_break_or_stay": ["In109–O130", "In115–O130"]}, "outcome": "One saddle was found on the path. The path's largest rise is from the path's end to the products apart.", "values": [{"quantity": "barrier, for a later part of the step"}, {"quantity": "saddle's energy from the gas, for a later part of the step"}, {"quantity": "reverse barrier, for a part of the step"}, {"quantity": "largest rise"}, {"quantity": "reaction energy"}, {"quantity": "reaction energy to the lowest product found"}, {"quantity": "reaction energy before anything leaves"}, {"quantity": "desorption energy of what leaves"}], "notes": ["In the potential, 5 of the 17 paths that were found reached the product with no saddle."], "states": {"about": "All of these are r²SCAN+rVV10's, unless a key names another method. An atom's number is its place in the cell, and a bonded neighbour is any atom within about 1.3 times the sum of the covalent radii, which at a saddle can be a mere contact. Energies count from the surface before the step, with any arriving gas far away. An imaginary wavenumber is from DFT's curvature along a direction that the optimiser's model gave, so its size is a lower limit. Stiff vibrations are the harmonic ones above 1300 cm⁻¹, of the atoms around the reacting bonds alone. A slab's gap and edges are those of the whole thin slab at its k-points, surface states and underside included, so they aren't the material's own. Where a molecule has no bound empty level, its LUMO is a state of its box. The dipole is the whole cell's, and is positive where its positive end is on top.", "in_order": [{"state": "the surface before the step", "is": "a minimum", "lengths_Å": {"In109–O130": 2.29, "In115–O130": 2.25}, "stiff_vibrations_per_cm": [3813, 3834], "bonded_neighbours_Å": {"In109": "O118 2.16, O95 2.17, O122 2.21, O84 2.24, O99 2.27, O130 2.29", "In115": "O95 2.09, O96 2.15, O124 2.17, O130 2.25, O92 2.28, O128 2.31", "O130": "H138 0.96, In115 2.25, In109 2.29"}, "bader_charges_e": {"In109": 1.97, "In115": 1.97, "O130": -1.25}, "gap_eV": {"r²SCAN+rVV10": 1.77, "HSE06-D3(BJ)": 2.74}, "band_edges_from_the_vacuum_eV": {"r²SCAN+rVV10": {"highest_filled": -5.77, "lowest_empty": -4.0}, "HSE06-D3(BJ)": {"highest_filled": -6.43, "lowest_empty": -3.69}}, "dipole_e_Å": 0.02}, {"state": "the arriving gas", "is": "a molecule of CH₄SO₃", "lengths_Å": {"O143–H147": 0.97}, "stiff_vibrations_per_cm": [3767], "bonded_neighbours_Å": {"O143": "H147 0.97, S140 1.61", "H147": "O143 0.97"}, "bader_charges_e": {"O143": -1.24, "H147": 0.62}, "homo_lumo_gap_eV": {"r²SCAN+rVV10": 7.47, "HSE06-D3(BJ)": 8.05}}, {"state": "the path's start", "is": "a minimum", "energy_eV": -2.36, "lengths_Å": {"H147–O130": 0.99, "In109–O143": 4.14, "O143–H147": 1.74, "In109–O130": 2.29, "In115–O130": 3.73}, "stiff_vibrations_per_cm": [1622, 3321, 3694, 3816], "bonded_neighbours_Å": {"In109": "O118 2.10, O95 2.15, O84 2.17, O122 2.23, O99 2.23, O130 2.29", "In115": "O95 2.08, O96 2.11, O124 2.14, O92 2.14, O128 2.26", "O130": "H138 0.97, H147 0.99, In109 2.29", "O143": "S140 1.45", "H147": "O130 0.99"}, "bader_charges_e": {"In109": 1.97, "In115": 1.91, "O130": -1.23, "O143": -1.4, "H147": 0.65, "sum over the atoms from the gas": -0.14}, "gap_eV": {"r²SCAN+rVV10": 1.78, "HSE06-D3(BJ)": 2.75}, "dipole_e_Å": -0.04, "other_bonds_since_the_reactants": "In102–O142 and In104–O141 formed"}, {"state": "the saddle", "is": "a saddle", "energy_eV": -2.23, "lengths_Å": {"H147–O130": 1.0, "In109–O143": 3.68, "O143–H147": 1.65, "In109–O130": 2.73, "In115–O130": 2.58}, "angles_deg": {"O143–H147–O130": 165, "In109–O130–H147": 95, "In115–O130–H147": 145, "H147–O143–In109": 53, "O130–In109–O143": 45}, "imaginary_wavenumber_per_cm": 67, "stiff_vibrations_per_cm": [1663, 3154, 3795, 3815], "bonded_neighbours_Å": {"In109": "O118 2.09, O95 2.14, O84 2.16, O122 2.17, O99 2.24", "In115": "O95 2.09, O96 2.11, O124 2.15, O92 2.18, O128 2.27, O130 2.58", "O130": "H138 0.96, H147 1.00, In115 2.58", "O143": "S140 1.46", "H147": "O130 1.00"}, "bader_charges_e": {"In109": 1.94, "In115": 1.96, "O130": -1.24, "O143": -1.41, "H147": 0.66}, "gap_eV": {"r²SCAN+rVV10": 1.78, "HSE06-D3(BJ)": 2.75}, "dipole_e_Å": 0.15, "other_bonds_since_the_reactants": "In102–O142 and In104–O141 formed"}, {"state": "the path's end", "is": "a minimum", "energy_eV": -2.59, "lengths_Å": {"H147–O130": 0.98, "In109–O143": 2.4, "O143–H147": 1.77, "In109–O130": 3.88, "In115–O130": 2.33}, "stiff_vibrations_per_cm": [1620, 3392, 3610, 3818], "bonded_neighbours_Å": {"In109": "O118 2.08, O95 2.15, O84 2.17, O122 2.18, O99 2.28, O143 2.40", "In115": "O95 2.09, O96 2.11, O92 2.16, O124 2.20, O128 2.30, O130 2.33", "O130": "H138 0.97, H147 0.98, In115 2.33", "O143": "S140 1.49, In109 2.40", "H147": "O130 0.98"}, "bader_charges_e": {"In109": 1.97, "In115": 1.96, "O130": -1.23, "O143": -1.41, "H147": 0.64}, "gap_eV": {"r²SCAN+rVV10": 1.8, "HSE06-D3(BJ)": 2.77}, "dipole_e_Å": 0.32, "other_bonds_since_the_reactants": "In102–O142 and In104–O141 formed"}, {"state": "the surface after the step", "is": "a minimum", "lengths_Å": {"In109–O143": 2.32}, "stiff_vibrations_per_cm": [3821], "bonded_neighbours_Å": {"In109": "O118 2.08, O95 2.14, O122 2.18, O84 2.19, O99 2.29, O143 2.32", "In115": "O95 2.08, O96 2.11, O92 2.13, O124 2.14, O128 2.26", "O143": "S140 1.47, In109 2.32"}, "bader_charges_e": {"In109": 1.98, "In115": 1.91, "O143": -1.4}, "gap_eV": {"r²SCAN+rVV10": 1.78, "HSE06-D3(BJ)": 2.75}, "band_edges_from_the_vacuum_eV": {"r²SCAN+rVV10": {"highest_filled": -5.54, "lowest_empty": -3.75}, "HSE06-D3(BJ)": {"highest_filled": -6.21, "lowest_empty": -3.46}}, "dipole_e_Å": 0.23, "other_bonds_since_the_reactants": "In102–O142 and In104–O141 formed"}, {"state": "the leaving gas", "is": "a molecule of H₂O", "lengths_Å": {"H147–O130": 0.96}, "stiff_vibrations_per_cm": [1642, 3812, 3915], "bonded_neighbours_Å": {"O130": "H147 0.96, H138 0.96", "H147": "O130 0.96"}, "bader_charges_e": {"O130": -1.14, "H147": 0.57}, "homo_lumo_gap_eV": {"r²SCAN+rVV10": 7.22, "HSE06-D3(BJ)": 7.97}}]}, "structures": {"about": "Positions in Å of the reacting groups and the atoms that hold them, with the vacuum along +z. The slab is periodic in its plane, so two bonded atoms may be printed a cell apart. The minima and saddles are r²SCAN+rVV10's.", "the path's start": "O84 6.87 0.10 12.09; O92 12.74 0.97 13.25; O95 9.09 0.75 13.62; O96 10.78 -1.73 13.53; O99 7.53 -2.10 13.72; In102 5.42 -2.77 14.02; In104 9.23 -3.32 14.04; In109 7.16 0.04 14.24; In115 11.01 0.24 14.26; O118 5.31 -0.80 14.77; O122 7.02 2.16 14.91; O124 10.93 2.26 14.96; O128 12.63 -0.85 15.39; O130 7.96 0.00 16.39; H138 7.52 0.83 16.63; C139 7.70 -4.70 17.92; S140 7.41 -3.29 16.89; O141 8.70 -3.04 16.20; O142 6.34 -3.72 15.97; O143 7.05 -2.17 17.74; H144 8.48 -4.44 18.63; H145 8.03 -5.52 17.28; H146 6.77 -4.95 18.43; H147 7.59 -0.71 16.96", "the path's end": "O84 6.87 0.10 12.09; O92 12.70 0.97 13.28; O95 9.08 0.75 13.66; O96 10.77 -1.74 13.52; O99 7.52 -2.12 13.72; In102 5.39 -2.73 14.03; In104 9.25 -3.33 14.01; In109 7.13 0.07 14.24; In115 10.98 0.19 14.34; O118 5.27 -0.74 14.69; O122 7.02 2.15 14.90; O124 10.91 2.29 15.00; O128 12.70 -0.95 15.35; O130 10.25 0.11 16.55; H138 10.28 1.08 16.59; C139 7.62 -2.39 18.44; S140 7.59 -2.29 16.68; O141 8.79 -3.01 16.23; O142 6.34 -2.92 16.26; O143 7.69 -0.84 16.39; H144 8.55 -1.96 18.79; H145 7.55 -3.45 18.71; H146 6.76 -1.84 18.82; H147 9.31 -0.16 16.59"}, "notes_on_the_results": {"doubts": ["The old group bridged, but at the path's end O143 has no bond to In115. ", "At the path's start O143–H147 parted already. No saddle was located for that, and one may lie higher.", "Another proposed path, which might be lower, came to nothing in DFT. The path has a hump, at which no saddle was found.", "One of the potential's lowest adsorbed complexes reacted as DFT relaxed it, by this step or another, so there may be a way with no barrier, or a deeper well before the saddle."]}, "run_times": ["search for the step's paths with the learned potential PET-MAD and D3(BJ) (147 atoms): 3,135 s on 16 vCPUs (Intel Xeon).", "first guesses at the step's saddles with the learned potential PET-MAD and D3(BJ) (147 atoms): 432 s on 16 vCPUs (AMD EPYC).", "searches for saddles and their ends with a learned potential, and not DFT, 3 runs (147 atoms): 31 to 180 s each on one shared H100.", "turning groups about their bonds, with no energies: 3 s on 4 vCPUs (Intel Xeon).", "relaxations with a learned potential, and not DFT, 2 runs (144 to 147 atoms): 29 to 63 s each on one shared H100.", "checks of the proposed structures with the learned potential PET-MAD and D3(BJ), 2 runs (147 atoms): 43 to 325 s each on 8 vCPUs (AMD EPYC).", "r²SCAN+rVV10 relaxation in our DFT code, with the learned potential PET-MAD choosing the steps, 8 runs (138 to 147 atoms): 40 to 312 s each on 16 vCPUs (AMD EPYC, AMD EPYC 9755, Intel Xeon, Intel Xeon 6975P-C).", "r²SCAN+rVV10 single point in our DFT code, with a search for lower electronic states, 11 runs (138 to 147 atoms): 102 to 352 s each on 16 vCPUs (AMD EPYC, AMD EPYC 9755, Intel Xeon, Intel Xeon Platinum 8488C).", "r²SCAN+rVV10 relaxation of a molecule in our DFT code, with the learned potential PET-MAD choosing the steps, 2 runs (3 to 9 atoms): 24 to 30 s each on 8 vCPUs (AMD EPYC, AMD EPYC 9755).", "r²SCAN+rVV10 single point of a molecule in our DFT code, with a search for lower electronic states, 2 runs (3 to 9 atoms): 28 to 34 s each on 8 vCPUs (AMD EPYC, AMD EPYC 9755).", "r²SCAN+rVV10 search for saddles and their ends in our DFT code, with the learned potential PET-MAD choosing the steps (147 atoms): 9,578 s on 16 vCPUs (Intel Xeon).", "search for the lowest product with the learned potential PET-MAD and D3(BJ) (147 atoms): 471 s on 16 vCPUs (Intel Xeon).", "rev-vdW-DF2 single point in our DFT code, with a search for lower electronic states, 2 runs (138 to 144 atoms): 73 to 112 s each on 16 vCPUs (AMD EPYC, Intel Xeon 6975P-C).", "RPBE single point in our DFT code, with a search for lower electronic states, 2 runs (138 to 144 atoms): 74 to 128 s each on 16 vCPUs (AMD EPYC, Intel Xeon).", "HSE06-D3(BJ) single point in our DFT code, with a search for lower electronic states (144 atoms): 455 s on 16 vCPUs (AMD EPYC).", "ωB97M-V single point in our DFT code, with a search for lower electronic states, 2 runs (138 to 144 atoms): 2,051 to 2,736 s each on 16 vCPUs (Intel Xeon).", "rev-vdW-DF2 single point of a molecule in our DFT code, with a search for lower electronic states, 2 runs (3 to 9 atoms): 15 to 17 s each on 8 vCPUs (AMD EPYC, AMD EPYC 9755).", "RPBE single point of a molecule in our DFT code, with a search for lower electronic states, 2 runs (3 to 9 atoms): 9 s each on 8 vCPUs (AMD EPYC, AMD EPYC 9755).", "HSE06-D3(BJ) single point of a molecule in our DFT code, with a search for lower electronic states, 2 runs (3 to 9 atoms): 15 to 21 s each on 8 vCPUs (AMD EPYC, AMD EPYC 9755).", "ωB97M-V single point of a molecule in our DFT code, with a search for lower electronic states, 2 runs (3 to 9 atoms): 55 to 74 s each on 8 vCPUs (AMD EPYC, AMD EPYC 9755).", "HSE06-D3(BJ) single point in our DFT code, with a search for lower electronic states (138 atoms): 16 s on one H200.", "rev-vdW-DF2 single points on 4 structures in our DFT code, with a search for lower electronic states (147 atoms): 318 s on 16 vCPUs (AMD EPYC).", "RPBE single points on 4 structures in our DFT code, with a search for lower electronic states (147 atoms): 770 s on 16 vCPUs (Intel Xeon).", "HSE06-D3(BJ) single points on 4 structures in our DFT code, with a search for lower electronic states (147 atoms): 5,855 s on 16 vCPUs (Intel Xeon).", "ωB97M-V single points on 4 structures in our DFT code, with a search for lower electronic states (147 atoms): 5,652 s on 16 vCPUs (AMD EPYC).", "r²SCAN+rVV10 force constants by finite differences in our DFT code, 5 runs (138 to 147 atoms): 2,296 to 3,556 s each on 16 vCPUs (AMD EPYC 9755, Intel Xeon, Intel Xeon 6975P-C).", "r²SCAN+rVV10 force constants by finite differences in our DFT code, 2 runs (3 to 9 atoms): 67 to 114 s each on 8 vCPUs (AMD EPYC 9755)."]}